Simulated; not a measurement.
{"material": "amorphous B₄₅C₃₇H₁₈ at 2.397 g/cm³", "family": "covalent amorphous films", "design": {"base": "B", "second": "H", "second_percent": 18, "third": "C", "third_percent": 37, "fourth": null, "fourth_percent": 0, "packing": 93}, "nominal_atomic_percent": {"B": 45.0, "C": 37.0, "H": 18.0}, "method": "One cell of this glass, which learned potentials quenched from the melt and DFT then relaxed. One cell's values scatter about the glass's. Springs hindered gas molecules from forming while it was hot, and where there is Si they also hinder any O from bonding to C or H. The density is an input. So fast a quench leaves far more dangling bonds than a real film has, and the composition may really crystallise or unmix. VASP then calculated the cells in r²SCAN+rVV10 at one k-point, without spin. A cell counts as relaxed if no force is over 0.15 eV/Å. A learned potential proposes how the ions follow a strain or a field, and directions in which it slides are pinned. That can leave one cell's modulus a fifth too high. The moduli are Voigt's averages, an upper bound. Neighbours are counted within 0.4 Å of the sum of their covalent radii but not across four-membered rings, and their means are over the atoms other than hydrogen. The mean bond length averages each kind of bond's median, and leaves out bonds to hydrogen. The formation energy is from the elements' crystals and molecules, whose runs had their own cutoff and k-meshes, with no correction. The electrons' responses are plain r²SCAN's. The spectrum is of independent electrons on a finer mesh, with the empty bands raised by HSE06's shift. The index is at 633 nm, from ε∞ in a finite field, with that spectrum's dispersion. A defect's absorption can pull a cell's index below √ε∞.", "check_against_measurements": {"summary": "Against measurements on deposited films, at their measured densities, this method's mean error, and its root-mean-square error in a change, were: Young's modulus 15% high and 31% (9 cases, and 4 with no value); index 31% high and 76% (10 cases, and 7 with no value); dielectric constant κ 4% low and 23% (13 cases, and 1 with no value). Over amorphous materials of all sorts, they were 1% high and 2% for 50 bond lengths, and 1% high and 13% for 53 coordination numbers. The index did no better than predicting no change. No formation energy or thermal conductivity was compared.", "properties": {"Young's modulus": {"bar": "missed, with an error in a change of 31%, against a bar of 22% and 143% for predicting no change", "least_change_taken_as_resolved": "37%"}, "dielectric constant κ": {"bar": "missed, with an error in a change of 23%, against a bar of 15% and 40% for predicting no change", "least_change_taken_as_resolved": "27%"}, "mean bond length": {"bar": "missed, with an error in a change of 2.7% among films, against a bar of 2% and 22% for predicting no change", "least_change_taken_as_resolved": "4%"}, "mean coordination number": {"bar": "missed, with an error in a change of 13% (15% among films), against a bar of 10% and 69% for predicting no change", "least_change_taken_as_resolved": "17%"}}, "failed": {"refractive index": "an error in a change of 76%, against a bar of 3.5% and 18% for predicting no change"}}, "atoms_in_the_cell": {"B": 50, "C": 41, "H": 20}, "density_g_per_cm3": 2.397, "youngs_modulus_gpa": 328.395, "mean_coordination": 4.593, "mean_bond_length_angstrom": 1.635, "formation_energy_ev_per_atom": 0.331, "pressure_gpa": 14.178, "bulk_modulus_gpa": 210.265, "shear_modulus_gpa": 132.45, "failures": [], "structure_from_the_learned_potential": {"cubic_cell_side_angstrom": 9.002, "positions_angstrom": {"B": [[8.976, 0.796, 5.59], [5.326, 7.674, 8.729], [4.283, 2.934, 6.615], [6.686, 1.415, 1.391], [4.742, 6.738, 3.911], [7.709, 8.795, 8.868], [6.768, 4.729, 0.548], [4.715, 4.874, 4.167], [8.202, 0.51, 1.313], [4.253, 1.438, 0.657], [6.088, 1.332, 7.74], [4.656, 0.211, 6.761], [8.274, 3.946, 1.377], [6.923, 8.47, 3.599], [5.926, 3.577, 8.611], [4.119, 5.736, 2.643], [4.314, 1.06, 2.407], [0.526, 4.173, 3.6], [0.667, 1.063, 0.972], [1.842, 6.98, 2.961], [0.016, 5.884, 2.885], [0.03, 2.664, 0.08], [4.253, 4.01, 8.369], [1.562, 3.901, 5.956], [8.09, 7.086, 8.557], [7.073, 4.771, 3.565], [1.841, 1.471, 2.568], [4.654, 5.777, 6.759], [0.102, 1.154, 2.638], [8.249, 2.178, 1.583], [6.571, 6.249, 8.784], [5.832, 0.396, 2.565], [5.747, 2.062, 2.807], [1.848, 2.212, 0.548], [1.147, 0.877, 4.344], [8.448, 8.425, 2.678], [6.301, 4.365, 6.071], [8.465, 0.424, 4.043], [0.933, 6.988, 6.911], [8.68, 5.225, 5.595], [7.266, 0.469, 5.212], [7.322, 6.397, 7.113], [2.679, 5.483, 6.133], [4.809, 3.05, 0.653], [3.654, 6.182, 0.933], [3.53, 1.322, 6.25], [0.615, 1.757, 6.883], [1.892, 0.447, 8.756], [6.954, 8.505, 1.756], [3.91, 8.757, 1.562]], "C": [[2.289, 7.177, 7.672], [2.804, 1.214, 4.847], [2.638, 8.046, 8.664], [2.074, 2.196, 4.076], [6.272, 7.1, 4.096], [8.424, 7.553, 6.984], [1.303, 3.459, 8.58], [2.619, 5.903, 2.16], [3.999, 5.702, 5.263], [5.998, 1.429, 5.172], [0.505, 4.604, 2.1], [8.382, 2.019, 7.79], [3.9, 7.698, 0.465], [5.272, 1.656, 6.445], [7.528, 0.762, 7.702], [7.936, 8.913, 6.517], [5.245, 4.128, 7.199], [1.057, 5.44, 6.269], [4.409, 2.594, 2.038], [1.698, 3.559, 4.441], [1.735, 4.921, 1.515], [2.462, 0.014, 4.012], [3.259, 5.141, 8.731], [8.485, 5.175, 4.128], [2.931, 0.339, 2.619], [5.781, 1.89, 0.146], [6.288, 2.606, 4.195], [6.765, 7.666, 0.454], [2.316, 7.583, 4.335], [3.015, 1.614, 8.735], [3.621, 7.175, 4.865], [0.42, 7.277, 2.405], [5.77, 6.753, 7.28], [7.618, 4.909, 6.6], [1.693, 2.942, 7.188], [6.896, 4.415, 2.069], [3.185, 5.975, 7.483], [5.999, 4.106, 4.552], [5.374, 8.121, 7.25], [2.024, 4.517, 0.211], [3.016, 2.26, 7.401]], "H": [[0.593, 7.206, 1.339], [7.982, 4.421, 7.49], [3.607, 3.078, 2.563], [1.228, 0.589, 7.654], [7.897, 2.805, 7.219], [4.224, 4.49, 3.009], [8.967, 6.498, 0.065], [6.181, 3.619, 2.176], [6.743, 6.425, 3.366], [0.925, 5.253, 7.357], [3.918, 7.84, 5.66], [4.835, 5.744, 1.572], [2.446, 4.277, 4.052], [7.373, 2.583, 4.07], [6.629, 6.839, 5.081], [5.304, 0.806, 4.608], [1.491, 7.501, 5.06], [2.109, 2.604, 1.721], [8.101, 4.528, 0.208], [3.814, 3.357, 5.598]]}}, "structure_relaxed_by_dft": {"cubic_cell_side_angstrom": 9.002, "positions_angstrom": {"B": [[8.939, 0.911, 5.531], [5.368, 7.641, 8.759], [4.28, 2.984, 6.612], [6.691, 1.384, 1.376], [4.771, 6.729, 3.892], [7.836, 8.807, 8.847], [6.766, 4.771, 0.581], [4.751, 4.915, 4.19], [8.192, 0.508, 1.373], [4.251, 1.385, 0.618], [6.101, 1.312, 7.733], [4.623, 0.244, 6.786], [8.24, 3.912, 1.409], [6.927, 8.443, 3.581], [5.89, 3.671, 8.595], [4.111, 5.676, 2.662], [4.312, 1.042, 2.376], [0.516, 4.186, 3.622], [0.582, 0.927, 0.802], [1.852, 6.963, 2.959], [0.007, 5.825, 2.901], [0.01, 2.619, 0.094], [4.203, 3.909, 8.299], [1.55, 3.901, 5.967], [8.156, 7.089, 8.553], [7.096, 4.824, 3.582], [1.829, 1.532, 2.536], [4.693, 5.818, 6.766], [0.121, 1.149, 2.627], [8.201, 2.169, 1.644], [6.613, 6.282, 8.802], [5.873, 0.433, 2.577], [5.744, 2.11, 2.815], [1.78, 2.078, 0.533], [1.091, 0.857, 4.229], [8.445, 8.39, 2.697], [6.343, 4.377, 6.109], [8.396, 0.503, 4.027], [0.989, 7.0, 6.908], [8.716, 5.258, 5.643], [7.198, 0.45, 5.216], [7.361, 6.437, 7.097], [2.731, 5.555, 6.134], [4.871, 2.995, 0.638], [3.679, 6.102, 0.954], [3.481, 1.339, 6.249], [0.448, 1.98, 6.716], [1.919, 0.347, 8.693], [6.941, 8.498, 1.767], [3.818, 8.715, 1.555]], "C": [[2.362, 7.139, 7.65], [2.777, 1.243, 4.82], [2.695, 7.977, 8.672], [2.126, 2.237, 4.055], [6.296, 7.071, 4.082], [8.491, 7.565, 6.952], [1.257, 3.431, 8.6], [2.615, 5.875, 2.175], [4.045, 5.802, 5.277], [5.944, 1.425, 5.167], [0.488, 4.551, 2.116], [8.323, 2.058, 7.772], [3.946, 7.617, 0.502], [5.264, 1.682, 6.466], [7.545, 0.749, 7.669], [7.975, 8.923, 6.459], [5.268, 4.156, 7.195], [1.132, 5.427, 6.283], [4.395, 2.602, 2.021], [1.732, 3.59, 4.452], [1.725, 4.882, 1.509], [2.404, 0.029, 3.981], [3.274, 5.068, 8.748], [8.5, 5.181, 4.187], [2.904, 0.375, 2.594], [5.77, 1.788, 0.146], [6.267, 2.631, 4.21], [6.83, 7.689, 0.452], [2.327, 7.601, 4.313], [2.988, 1.559, 8.731], [3.666, 7.252, 4.811], [0.407, 7.226, 2.448], [5.819, 6.812, 7.256], [7.664, 4.924, 6.64], [1.632, 2.95, 7.186], [6.891, 4.45, 2.114], [3.253, 5.915, 7.5], [6.02, 4.128, 4.588], [5.354, 8.162, 7.304], [2.004, 4.483, 0.23], [2.985, 2.286, 7.397]], "H": [[0.588, 7.168, 1.369], [8.057, 4.481, 7.544], [3.574, 3.13, 2.47], [1.22, 0.462, 7.695], [7.713, 2.886, 7.4], [4.246, 4.442, 3.07], [0.004, 6.444, 0.062], [6.13, 3.702, 2.222], [6.771, 6.394, 3.346], [1.001, 5.293, 7.389], [3.98, 7.962, 5.561], [4.85, 5.656, 1.6], [2.457, 4.316, 4.046], [7.361, 2.583, 4.115], [6.663, 6.81, 5.07], [5.2, 0.85, 4.616], [1.517, 7.49, 5.06], [2.016, 2.584, 1.742], [8.021, 4.445, 0.194], [3.809, 3.411, 5.605]]}}, "run_times": ["melt and quenches on learned NEPs in LAMMPS, and an anneal on PET-MAD-S 1.6, 6 runs (111 to 112 atoms): 4,381 to 4,760 s each on 4 vCPUs (Intel Xeon).", "r²SCAN+rVV10 relaxation in VASP, 6 runs (111 to 112 atoms): 315 to 632 s each on 16 vCPUs (AMD EPYC, Intel Xeon).", "r²SCAN response to a field in VASP, 4 runs (111 atoms): 492 to 1,053 s each on 16 vCPUs (AMD EPYC, Intel Xeon).", "r²SCAN+rVV10 force constants in VASP, 4 runs (111 atoms): 331 to 637 s each on 16 vCPUs (AMD EPYC, Intel Xeon).", "r²SCAN+rVV10 elastic constants in VASP, 6 runs (111 to 112 atoms): 512 to 1,075 s each on 16 vCPUs (AMD EPYC, Intel Xeon).", "HSE06 levels in VASP, 4 runs (111 atoms): 40 to 73 s each on 16 vCPUs (AMD EPYC, Intel Xeon).", "r²SCAN optical spectrum in VASP, 4 runs (111 atoms): 165 to 195 s each on 16 vCPUs (AMD EPYC, Intel Xeon)."]}